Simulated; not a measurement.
{"material": "amorphous Ga₂₇Ge₅Te₄₇Se₂₁", "nominal_atomic_percent": {"Ga": 27.0, "Ge": 5.0, "Se": 21.0, "Te": 47.0}, "how_its_cells_were_made": "A learned potential (a NEP) cooled 6 melts of about 100 atoms (starting temperature 1200 K) at 0.7 K/ps, under 0.3 GPa, and another, PET-MAD, annealed them. VASP, in r²SCAN+rVV10 without spin, then relaxed each glass's atoms and volume at 0 K. The melts were cooled under a load, which was chosen to bring six trial glasses near their measured densities. So fast a quench leaves more disorder than a real glass has, and the composition may really crystallise or unmix.", "cell": "Number 1 of 6. One cell's values scatter about the glass's.", "atoms_in_the_cell": {"Ga": 26, "Ge": 5, "Se": 21, "Te": 46}, "structure": {"method": "A learned potential's quench, last relaxed in r²SCAN+rVV10 by our DFT code.", "cubic_cell_side_angstrom": 14.591, "positions_angstrom": {"Ga": [[7.53, 7.93, 8.17], [10.93, 1.83, 1.79], [0.84, 7.04, 1.33], [4.45, 8.94, 10.72], [9.34, 9.14, 5.72], [0.03, 12.73, 9.58], [0.34, 11.71, 5.2], [7.54, 5.8, 5.94], [8.18, 2.59, 0.66], [9.05, 13.53, 2.8], [2.87, 14.19, 12.25], [5.93, 5.6, 2.31], [12.05, 11.35, 11.91], [13.71, 0.17, 12.73], [6.43, 3.1, 11.87], [8.63, 4.56, 9.94], [7.57, 10.86, 13.0], [4.14, 2.17, 0.49], [12.21, 10.62, 4.15], [12.72, 8.67, 13.94], [2.06, 14.58, 7.17], [0.63, 9.08, 10.79], [1.55, 9.62, 3.03], [13.56, 0.95, 6.78], [12.8, 5.35, 0.73], [2.29, 2.95, 5.88]], "Ge": [[13.18, 3.87, 4.58], [3.5, 7.59, 5.07], [4.39, 8.11, 14.55], [12.75, 6.23, 11.02], [10.87, 5.91, 6.92]], "Se": [[10.24, 2.17, 14.11], [11.87, 2.26, 5.71], [0.7, 13.12, 11.94], [2.59, 10.32, 11.21], [9.61, 5.15, 5.09], [13.22, 10.47, 6.32], [10.11, 8.05, 7.84], [7.05, 8.22, 5.73], [8.69, 1.4, 2.82], [11.73, 4.09, 2.58], [14.21, 11.14, 2.8], [1.28, 7.31, 3.75], [14.4, 7.58, 12.52], [13.05, 7.65, 1.55], [7.0, 5.57, 8.29], [13.43, 10.56, 9.94], [5.83, 8.94, 12.79], [13.15, 10.94, 13.96], [0.5, 4.9, 0.37], [6.27, 1.77, 13.94], [1.95, 12.47, 8.23]], "Te": [[3.68, 4.61, 1.48], [4.09, 0.13, 10.05], [8.85, 12.66, 9.96], [7.3, 12.79, 6.3], [10.21, 7.95, 13.61], [7.05, 13.18, 12.05], [0.92, 3.23, 3.68], [12.48, 14.41, 2.15], [0.92, 2.29, 8.04], [8.23, 5.08, 1.41], [8.13, 10.42, 0.87], [4.25, 2.85, 10.4], [11.17, 5.38, 13.15], [6.47, 1.82, 8.09], [7.0, 12.09, 3.6], [3.81, 6.43, 10.32], [11.17, 13.22, 4.5], [6.32, 9.92, 9.22], [2.9, 10.91, 4.87], [4.03, 0.64, 2.55], [4.2, 1.06, 6.05], [0.06, 1.2, 0.3], [11.0, 4.31, 8.93], [2.85, 13.01, 1.45], [10.49, 8.83, 3.5], [14.49, 4.23, 11.45], [13.23, 6.19, 5.84], [2.01, 9.3, 0.36], [2.26, 2.01, 13.22], [9.65, 10.2, 11.23], [0.49, 14.29, 4.97], [1.33, 6.99, 9.12], [8.4, 0.76, 6.43], [13.03, 2.0, 10.88], [12.53, 14.11, 8.74], [5.79, 4.3, 4.7], [9.79, 11.57, 6.8], [11.33, 13.85, 12.3], [3.72, 5.15, 6.42], [5.43, 8.16, 2.32], [3.74, 5.8, 13.46], [7.31, 5.55, 11.94], [10.21, 12.32, 0.84], [2.25, 8.88, 7.06], [4.31, 12.6, 13.75], [8.3, 1.94, 10.41]]}}, "density": {"method": "The volume that VASP's r²SCAN+rVV10 gave after the learned potential's quench.", "known_error": "It was about 4% under the measured density in 32 chalcogenide glasses and films.", "g_per_cm3": 5.19}, "thermal_conductivity": {"method": "Calculated by the harmonic theory of Allen and Feldman, in r²SCAN+rVV10 without spin, by our plane-wave PAW DFT code. That relaxed the cell's atoms again at its volume, to 0.003 eV/Å, and found its force constants by perturbation theory, at 420 eV and Γ. They were interpolated to 4×4×4 wavevectors. The long-ranged forces of the Born charges are left out in this cell, where the filled and empty levels at that k-point, which may be a defect's, lie within 0.5 eV, and the levels there are smeared by 0.05 eV. A mode's diffusivity sums its couplings to the others by the heat flux, and we gave that sum's delta function a Gaussian's standard deviation of 0.36 meV, which is four spacings of the lower half of the modes. The modes have Bose–Einstein statistics, and the structure is frozen at every temperature. Anharmonicity, the long free paths of sound waves, any electrons' heat and a film's interfaces are left out.", "known_error": "It usually reads low, and it failed its check on changes. For about 35 chalcogenide glasses and films at room temperature, it gave a median of about 0.75 of the measured value, and 0.6 to 1.15 for eight in ten. Most bulk selenides read about 0.7, as did Ge₂Sb₂Te₅, the best-measured film, while one laboratory's films and two Te-rich glasses mostly read high. It followed the changes among bulk Ge–Ga–Se glasses, but among like tellurides it did worse than assuming none. Other temperatures are unchecked, and many such glasses soften or crystallise below 600 K.", "cautions": ["Some of these results are doubtful; see the notes after them."], "at_300_k_w_per_m_k": 0.145, "along_x_y_and_z_at_300_k_w_per_m_k": [0.133, 0.147, 0.155], "by_temperature_w_per_m_k": {"100 K": 0.134, "150 K": 0.14, "200 K": 0.143, "250 K": 0.144, "300 K": 0.145, "400 K": 0.145, "500 K": 0.146, "600 K": 0.146}, "notes_on_the_results": {"cautions": ["In this cell, some interpolated modes away from Γ are imaginary, and are left out."]}}, "run_times": ["r²SCAN+rVV10 relaxation, perturbation theory and Allen–Feldman sums in our DFT code (98 atoms): 2,434 s on 16 vCPUs (AMD EPYC)."]}